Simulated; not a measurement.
{"formula": "YAl3(BO3)4", "space_group": "R32", "property": "sound speeds, the Debye temperature, and rough estimates of the thermal conductivity", "method": {"name": "Christoffel's equation for sound, starting from the crystal as relaxed in MS2", "program": "VASP 6.6.1", "run_in": "MS2", "by_quantity": ["Debye temperature, longitudinal speed of sound, transverse speed of sound: MS2, from the elastic constants"], "in_general": "The elastic constants, from strained cells in the ground state's own method, give the speeds and the Debye temperature. Cahill's model gives the conductivity of a glass, and Slack's formula a rough one for the crystal, with no scattering calculated and the anharmonicity guessed from Poisson's ratio. In our test on 51 measured crystals, with r²SCAN's elastic constants, Slack's was typically off by a factor of 2.6, either way. The ground state's own program gives the stresses. Our own scripts fit the elastic constants to them, and apply the published formulas."}, "structure": {"cell": {"a": 9.276, "c": 7.216}, "sites": [["Y", "3a", 0, 0, 0], ["Al", "9d", 0.4448, 0, 0], ["B", "3b", 0, 0, 0.5], ["B", "9e", 0.5565, 0, 0.5], ["O", "9e", 0.1489, 0, 0.5], ["O", "9e", 0.4081, 0, 0.5], ["O", "18f", 0.0326, 0.8161, 0.1882]], "relaxed_in": "MS2", "starting_structure": "a calculated one from the Materials Project"}, "values": {"longitudinal_sound_speed_of_a_polycrystal_in_km/s": 9.26, "shear_sound_speed_of_a_polycrystal_in_km/s": 4.88, "Debye_mean_of_the_sound_speeds_in_km/s": 5.38, "highest_sound_speed_in_any_direction_in_km/s": 10.59, "lowest_sound_speed_in_any_direction_in_km/s": 3.92, "acoustic_impedance_of_a_polycrystal_in_MRayl": 34.7, "Debye_temperature_from_the_elastic_constants_in_K": 771, "least_lattice_thermal_conductivity_at_300_K_by_Cahill's_model_in_W/(m_K)": 1.64, "lattice_thermal_conductivity_at_300_K_by_Slack's_formula_in_W/(m_K)": 8.1}, "notes_on_the_results": {"notes": ["Sound, from the elastic constants by VASP's MS2: in a polycrystal 9.26 km/s lengthwise and 4.88 in shear, from a bulk modulus of 203 GPa, a shear modulus of 89.2 GPa and a density of 3.75 g/cm³. Its acoustic impedance is 34.7 MRayl.", "The three waves' speeds in km/s are 10.49, 5.58 and 3.92 along a; 8.47, 4.42 and 4.42 along c. Over all directions they range from 3.92 to 10.59.", "Debye temperature: 771 K, from a mean speed of 5.38 km/s, which is over the single crystal's directions and weights the slowest waves most.", "Cahill's model gives 1.64 W/(m K) at 300 K for the conductivity that its lattice would have as a glass, which is roughly the least that it could have.", "Slack's formula gives 8.1 W/(m K) at 300 K, for 20 atoms in the primitive cell and a Grüneisen parameter of 1.82, which is only guessed from Poisson's ratio, 0.31. No scattering of phonons was calculated."]}, "run_times": {"this_calculation": ["The learned potential PET-OMat, finite-difference Hessian to precondition DFT's relaxation, 5 runs (20 atoms): 15 to 18 s each on 4 vCPUs (AMD EPYC), summing to 84 s.", "VASP, MS2 relaxation in a fixed cell for the elastic constants, 5 runs (20 atoms, 100 k-points): from 2.4 min (2 steps) to 5.6 min (3 steps) on 16 vCPUs (AMD EPYC), summing to 23 min.", "Together these used 6.2 vCPU-hours."]}}